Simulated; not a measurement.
{"formula": "Lu(CH3ON)2(HCO2)3", "space_group": "C2", "property": "infrared spectrum", "method": {"name": "r²SCAN, from the harmonic vibrations at Γ and the Born charges", "program": "dft", "known_error": "In our tests of r²SCAN on 200 measured infrared and Raman lines of 41 crystals, half of the frequencies were within 1.6% and nine in ten within 7%, soft ones worst, but no intensity was compared with a measurement."}, "notes": ["By symmetry, the optical modes are 35A + 37B, seen in both Raman and infrared spectra.", "Only a few kinds of bond are examined in naming a mode's motion, so it may also stretch others.", "The lines are at their harmonic, transverse frequencies. Stability away from Γ wasn't calculated. Intensities are areas, averaged over directions and for a mole of the formula as it's written. A relative one has the largest as 100. Brackets give the direction of the field that is absorbed. Only the main shares of the kinetic energy are given.", "Harmonic stretches of bonds to H lie several per cent above the real ones.", "The remaining notes are on the crystal's structure and ground state.", "Another structure of this formula may hold other molecules, as an isomer does, and then isn't a form of the same compound.", "The gap in r²SCAN is typically 20 to 30% too narrow, by our tests."], "caution": "Some of these results are doubtful; see the notes after them.", "structure": {"cell": {"a": 11.142, "b": 7.02, "c": 6.472, "beta": 108.87}, "sites": [["N", "4c", 0.151, 0, 0.9665], ["H", "2a", 0, 0.3938, 0], ["H", "4c", 0.0089, 0.0236, 0.6787], ["H", "4c", 0.1245, 0.8623, 0.9706], ["H", "4c", 0.1867, 0.8456, 0.3822], ["H", "4c", 0.2208, 0.0586, 0.094], ["Lu", "2b", 0, 0.4818, 0.5], ["C", "2a", 0, 0.5492, 0], ["C", "4c", 0.0873, 0.1008, 0.7954], ["C", "4c", 0.2378, 0.7782, 0.5399], ["O", "4c", 0.0037, 0.6335, 0.83], ["O", "4c", 0.111, 0.2695, 0.7627], ["O", "4c", 0.1478, 0.3156, 0.3708], ["O", "4c", 0.1743, 0.6672, 0.6187]], "relaxed_in": "r²SCAN", "starting_structure": "a measured one from the Crystallography Open Database"}, "values": {"infrared_active_lines": 72, "strongest_line_cm-1": 1708, "its_intensity_km_per_mol": 1697, "total_intensity_km_per_mol": 13887, "highest_polar_longitudinal_frequency_cm-1": 3555, "lines": [{"frequency_cm-1": 77, "symmetry": "B (⊥ b)", "relative_intensity": 1, "raman_active": true, "kinetic_energy": "N 46%, C 19%"}, {"frequency_cm-1": 97, "symmetry": "A (∥ b)", "relative_intensity": 0, "raman_active": true, "kinetic_energy": "O 76%, C 18%"}, {"frequency_cm-1": 103, "symmetry": "B (⊥ b)", "relative_intensity": 0, "raman_active": true, "kinetic_energy": "O 55%, N 18%"}, {"frequency_cm-1": 108, "symmetry": "A (∥ b)", "relative_intensity": 0, "raman_active": true, "kinetic_energy": "C 32%, O 31%, H 20%"}, {"frequency_cm-1": 120, "symmetry": "B (⊥ b)", "relative_intensity": 0, "raman_active": true, "kinetic_energy": "N 40%, O 20%"}, {"frequency_cm-1": 123, "symmetry": "B (⊥ b)", "relative_intensity": 3, "raman_active": true, "kinetic_energy": "O 69%, C 17%"}, {"frequency_cm-1": 124, "symmetry": "A (∥ b)", "relative_intensity": 0, "raman_active": true, "kinetic_energy": "N 49%, O 19%, C 19%", "motion": "shifts CH₃ON groups"}, {"frequency_cm-1": 131, "symmetry": "A (∥ b)", "relative_intensity": 1, "raman_active": true, "kinetic_energy": "C 32%, O 27%, H 22%"}, {"frequency_cm-1": 143, "symmetry": "B (⊥ b)", "relative_intensity": 4, "raman_active": true, "kinetic_energy": "C 34%, O 31%, H 19%"}, {"frequency_cm-1": 147, "symmetry": "A (∥ b)", "relative_intensity": 0, "raman_active": true, "kinetic_energy": "O 35%, N 33%"}, {"frequency_cm-1": 157, "symmetry": "A (∥ b)", "relative_intensity": 0, "raman_active": true, "kinetic_energy": "O 79%", "motion": "turns HCO₂ groups"}, {"frequency_cm-1": 160, "symmetry": "B (⊥ b)", "relative_intensity": 2, "raman_active": true, "kinetic_energy": "C 42%, O 26%, H 20%"}, {"frequency_cm-1": 172, "symmetry": "B (⊥ b)", "relative_intensity": 17, "raman_active": true, "kinetic_energy": "O 56%, Lu 23%"}, {"frequency_cm-1": 174, "symmetry": "A (∥ b)", "relative_intensity": 7, "raman_active": true, "kinetic_energy": "O 50%, Lu 21%, C 18%"}, {"frequency_cm-1": 180, "symmetry": "B (⊥ b)", "relative_intensity": 11, "raman_active": true, "kinetic_energy": "O 42%, C 19%, H 18%"}, {"frequency_cm-1": 189, "symmetry": "A (∥ b)", "relative_intensity": 4, "raman_active": true, "kinetic_energy": "O 52%"}, {"frequency_cm-1": 193, "symmetry": "B (⊥ b)", "relative_intensity": 2, "raman_active": true, "kinetic_energy": "O 43%, H 30%, C 22%"}, {"frequency_cm-1": 210, "symmetry": "B (⊥ b)", "relative_intensity": 3, "raman_active": true, "kinetic_energy": "O 56%, N 15%"}, {"frequency_cm-1": 212, "symmetry": "B (⊥ b)", "relative_intensity": 1, "raman_active": true, "kinetic_energy": "C 32%, O 32%, H 27%"}, {"frequency_cm-1": 219, "symmetry": "A (∥ b)", "relative_intensity": 0, "raman_active": true, "kinetic_energy": "O 86%", "motion": "turns HCO₂ groups"}, {"frequency_cm-1": 226, "symmetry": "A (∥ b)", "relative_intensity": 3, "raman_active": true, "kinetic_energy": "C 40%, H 31%, O 20%", "motion": "turns CH₃ON groups"}, {"frequency_cm-1": 230, "symmetry": "B (⊥ b)", "relative_intensity": 3, "raman_active": true, "kinetic_energy": "O 67%"}, {"frequency_cm-1": 243, "symmetry": "A (∥ b)", "relative_intensity": 2, "raman_active": true, "kinetic_energy": "O 54%, C 19%, N 16%"}, {"frequency_cm-1": 252, "symmetry": "B (⊥ b)", "relative_intensity": 4, "raman_active": true, "kinetic_energy": "O 71%, C 17%"}, {"frequency_cm-1": 260, "symmetry": "B (⊥ b)", "relative_intensity": 3, "raman_active": true, "kinetic_energy": "O 83%"}, {"frequency_cm-1": 262, "symmetry": "A (∥ b)", "relative_intensity": 2, "raman_active": true, "kinetic_energy": "O 83%"}, {"frequency_cm-1": 267, "symmetry": "A (∥ b)", "relative_intensity": 0, "raman_active": true, "kinetic_energy": "O 69%"}, {"frequency_cm-1": 282, "symmetry": "B (⊥ b)", "relative_intensity": 0, "raman_active": true, "kinetic_energy": "O 75%, C 17%", "motion": "turns HCO₂ groups"}, {"frequency_cm-1": 289, "symmetry": "A (∥ b)", "relative_intensity": 0, "raman_active": true, "kinetic_energy": "O 86%"}, {"frequency_cm-1": 293, "symmetry": "B (⊥ b)", "relative_intensity": 3, "raman_active": true, "kinetic_energy": "O 87%", "motion": "stretches Lu–O"}, {"frequency_cm-1": 633, "symmetry": "B (⊥ b)", "relative_intensity": 19, "raman_active": true, "kinetic_energy": "H 44%, O 29%, C 16%", "motion": "bends CH₃ON groups"}, {"frequency_cm-1": 634, "symmetry": "B (⊥ b)", "relative_intensity": 25, "raman_active": true, "kinetic_energy": "H 68%", "motion": "bends CH₃ON groups"}, {"frequency_cm-1": 634, "symmetry": "A (∥ b)", "relative_intensity": 4, "raman_active": true, "kinetic_energy": "O 37%, H 29%, C 21%", "motion": "bends CH₃ON groups"}, {"frequency_cm-1": 683, "symmetry": "A (∥ b)", "relative_intensity": 1, "raman_active": true, "kinetic_energy": "H 84%", "motion": "bends CH₃ON groups"}, {"frequency_cm-1": 769, "symmetry": "A (∥ b)", "relative_intensity": 6, "raman_active": true, "kinetic_energy": "O 48%, H 30%, C 21%", "motion": "bends HCO₂ groups"}, {"frequency_cm-1": 784, "symmetry": "B (⊥ b)", "relative_intensity": 7, "raman_active": true, "kinetic_energy": "O 43%, H 36%, C 20%", "motion": "bends HCO₂ groups"}, {"frequency_cm-1": 798, "symmetry": "A (∥ b)", "relative_intensity": 3, "raman_active": true, "kinetic_energy": "O 72%, C 23%", "motion": "bends HCO₂ groups"}, {"frequency_cm-1": 831, "symmetry": "B (⊥ b)", "relative_intensity": 5, "raman_active": true, "kinetic_energy": "H 49%, O 32%, C 17%", "motion": "bends CH₃ON groups"}, {"frequency_cm-1": 835, "symmetry": "A (∥ b)", "relative_intensity": 0, "raman_active": true, "kinetic_energy": "H 53%, O 29%, C 16%", "motion": "bends CH₃ON groups"}, {"frequency_cm-1": 1049, "symmetry": "B (⊥ b)", "relative_intensity": 2, "raman_active": true, "kinetic_energy": "H 69%, C 28%", "motion": "bends CH₃ON groups"}, {"frequency_cm-1": 1056, "symmetry": "B (⊥ b)", "relative_intensity": 0, "raman_active": true, "kinetic_energy": "H 54%, C 39%", "motion": "bends HCO₂ groups"}, {"frequency_cm-1": 1059, "symmetry": "A (∥ b)", "relative_intensity": 0, "raman_active": true, "kinetic_energy": "H 68%, C 29%", "motion": "bends CH₃ON groups"}, {"frequency_cm-1": 1066, "symmetry": "B (⊥ b)", "relative_intensity": 0, "raman_active": true, "kinetic_energy": "H 56%, C 38%", "motion": "bends HCO₂ groups"}, {"frequency_cm-1": 1067, "symmetry": "A (∥ b)", "relative_intensity": 0, "raman_active": true, "kinetic_energy": "H 58%, C 36%", "motion": "bends HCO₂ groups"}, {"frequency_cm-1": 1141, "symmetry": "B (⊥ b)", "relative_intensity": 0, "raman_active": true, "kinetic_energy": "H 60%, N 24%, O 16%", "motion": "bends CH₃ON groups"}, {"frequency_cm-1": 1148, "symmetry": "A (∥ b)", "relative_intensity": 0, "raman_active": true, "kinetic_energy": "H 60%, N 23%, O 16%", "motion": "bends CH₃ON groups"}, {"frequency_cm-1": 1370, "symmetry": "A (∥ b)", "relative_intensity": 28, "raman_active": true, "kinetic_energy": "O 44%, C 33%, H 22%", "motion": "stretches C–O"}, {"frequency_cm-1": 1371, "symmetry": "B (⊥ b)", "relative_intensity": 9, "raman_active": true, "kinetic_energy": "H 43%, C 32%, N 22%"}, {"frequency_cm-1": 1380, "symmetry": "A (∥ b)", "relative_intensity": 0, "raman_active": true, "kinetic_energy": "O 44%, C 34%, H 20%", "motion": "stretches C–O symmetrically"}, {"frequency_cm-1": 1385, "symmetry": "B (⊥ b)", "relative_intensity": 18, "raman_active": true, "kinetic_energy": "H 39%, O 36%, C 24%", "motion": "stretches C–O"}, {"frequency_cm-1": 1390, "symmetry": "B (⊥ b)", "relative_intensity": 3, "raman_active": true, "kinetic_energy": "H 56%, O 28%, C 16%"}, {"frequency_cm-1": 1390, "symmetry": "A (∥ b)", "relative_intensity": 0, "raman_active": true, "kinetic_energy": "H 40%, C 33%"}, {"frequency_cm-1": 1394, "symmetry": "A (∥ b)", "relative_intensity": 6, "raman_active": true, "kinetic_energy": "H 44%, O 27%, C 23%"}, {"frequency_cm-1": 1400, "symmetry": "B (⊥ b)", "relative_intensity": 9, "raman_active": true, "kinetic_energy": "H 63%, O 22%"}, {"frequency_cm-1": 1411, "symmetry": "A (∥ b)", "relative_intensity": 8, "raman_active": true, "kinetic_energy": "H 77%, O 15%", "motion": "bends CH₃ON groups"}, {"frequency_cm-1": 1422, "symmetry": "B (⊥ b)", "relative_intensity": 13, "raman_active": true, "kinetic_energy": "H 82%", "motion": "bends HCO₂ groups"}, {"frequency_cm-1": 1562, "symmetry": "B (⊥ b)", "relative_intensity": 56, "raman_active": true, "kinetic_energy": "C 49%, H 32%, O 16%", "motion": "stretches C–O antisymmetrically"}, {"frequency_cm-1": 1600, "symmetry": "A (∥ b)", "relative_intensity": 10, "raman_active": true, "kinetic_energy": "C 56%, H 23%, O 21%", "motion": "stretches C–O antisymmetrically"}, {"frequency_cm-1": 1612, "symmetry": "A (∥ b)", "relative_intensity": 17, "raman_active": true, "kinetic_energy": "H 61%, C 20%", "motion": "bends CH₃ON groups"}, {"frequency_cm-1": 1616, "symmetry": "B (⊥ b)", "relative_intensity": 58, "raman_active": true, "kinetic_energy": "C 50%, H 31%, O 18%", "motion": "stretches C–O antisymmetrically"}, {"frequency_cm-1": 1625, "symmetry": "B (⊥ b)", "relative_intensity": 96, "raman_active": true, "kinetic_energy": "C 54%, H 23%, O 21%", "motion": "stretches C–O antisymmetrically"}, {"frequency_cm-1": 1708, "symmetry": "A (∥ b)", "relative_intensity": 100, "raman_active": true, "kinetic_energy": "C 61%", "motion": "stretches C–O"}, {"frequency_cm-1": 1728, "symmetry": "B (⊥ b)", "relative_intensity": 48, "raman_active": true, "kinetic_energy": "C 53%, H 22%"}, {"frequency_cm-1": 2982, "symmetry": "A (∥ b)", "relative_intensity": 3, "raman_active": true, "kinetic_energy": "H 93%", "motion": "stretches C–H"}, {"frequency_cm-1": 2984, "symmetry": "B (⊥ b)", "relative_intensity": 12, "raman_active": true, "kinetic_energy": "H 92%", "motion": "stretches C–H"}, {"frequency_cm-1": 3045, "symmetry": "B (⊥ b)", "relative_intensity": 5, "raman_active": true, "kinetic_energy": "H 92%", "motion": "stretches C–H"}, {"frequency_cm-1": 3050, "symmetry": "A (∥ b)", "relative_intensity": 4, "raman_active": true, "kinetic_energy": "H 92%", "motion": "stretches C–H"}, {"frequency_cm-1": 3118, "symmetry": "A (∥ b)", "relative_intensity": 3, "raman_active": true, "kinetic_energy": "H 92%", "motion": "stretches C–H"}, {"frequency_cm-1": 3370, "symmetry": "B (⊥ b)", "relative_intensity": 75, "raman_active": true, "kinetic_energy": "H 95%", "motion": "stretches N–H symmetrically"}, {"frequency_cm-1": 3372, "symmetry": "A (∥ b)", "relative_intensity": 2, "raman_active": true, "kinetic_energy": "H 95%", "motion": "stretches N–H"}, {"frequency_cm-1": 3539, "symmetry": "B (⊥ b)", "relative_intensity": 22, "raman_active": true, "kinetic_energy": "H 91%", "motion": "stretches N–H antisymmetrically"}, {"frequency_cm-1": 3543, "symmetry": "A (∥ b)", "relative_intensity": 62, "raman_active": true, "kinetic_energy": "H 91%", "motion": "stretches N–H antisymmetrically"}]}, "ground_state": {"method": "r²SCAN", "program": "dft", "energy_above_hull_meV_per_atom": 119, "magnetic_order": "none"}, "notes_on_the_results": {"notes": ["The second strongest line, at 1625 cm⁻¹, is 96% as strong as the strongest, so a small error could make them change places.", "The Born charges, as means over directions and each element's atoms, are −1.01 for N, 0.22 for H, 4.10 for Lu, 1.54 for C and −1.47 for O. A line's dipole needn't follow from the mean Born charges, since their principal values run from −1.75 to −0.58 for N, from −0.26 to 0.90 for H, from 0.24 to 3.39 for C and from −3.02 to −0.63 for O.", "The remaining notes are on the crystal's structure and ground state.", "Another structure of this formula, a measured one (COD 4512642) in space group C222_1, lies 7 meV per atom below the crystal."]}, "run_times": {"this_property": ["r²SCAN DFPT Γ-point phonons, permittivity and Born charges with their ground state (25 atoms, 48 k-points, further k-points of its own for the field's response): 75 s on 16 vCPUs (Intel Xeon)."]}}